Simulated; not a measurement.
{"material": "AlN with In on 4.17% of the cation sites and La on 4.17% of the cation sites, stress-free", "series": ["AlN with 2 X on cation sites and 2 La on cation sites, in a cell of 48 formula units, stress-free: the element X changes", "AlN with 2 In on cation sites and 2 X on cation sites, in a cell of 48 formula units, stress-free: the element X changes", "AlN with n In on cation sites and n La on cation sites, in a cell of 48 formula units, stress-free: the number n changes"], "method": "Plane-wave PAW DFT in our DFT code, with static nuclei, in a neutral periodic cell of 48 formula units, Al44In2La2N48. Structures were searched with the learned potential PET-MAD, which also proposed the steps, and relaxed on r²SCAN+rVV10's forces at the k-point (¼, ¼, ¼). Values in r²SCAN, PBEsol and LDA are each relaxed again in that functional, on its own lattice, and HSE06's are single points on the r²SCAN+rVV10 structures. Energies, gaps and charges are taken on four k-points that include Γ, after a search for lower electronic states, which also tries spin in the main method, and in the others if the gap is narrow. A gap is between the last filled and the first empty level there, a defect's included. The smooth cutoff is centred at 570 eV, or 510 eV in HSE06. The cell's size and c/a are free, and it keeps its hexagonal or cubic shape. The cations are in one fixed quasi-random arrangement. Coordinations are Hoppe's effective ones, with their weighted bond lengths. The layered structure is the wurtzite's own cell, relaxed with each column's mean buckling held at zero, so it needn't be a minimum. Rock salt and zinc blende have a quasi-random arrangement of their own. Two cells' levels are lined up by the mean electrostatic potential at their N atoms. There is no vibrational, surface or interface energy.", "known_errors": ["The checks against measurements give mean differences, for r²SCAN+rVV10 unless another method is named. Our marks were set beforehand. A value's is in brackets, and changes between compositions or stresses have to be within 50% of their size, with 80% going the right way.", "The lattice constant a, against AlScN and GaScN films: 0.8% off on 13 values (mark 1%); the changes are 31% off; 9 of 9 go the right way. This met our marks.", "The ratio c/a, against AlScN, AlBN, GaScN and ZnMgO films: 0.9% off on 20 values (mark 1.5%); the changes are 33% off; 12 of 12 go the right way. This met our marks.", "The HSE06 gap, against AlScN, AlBN, AlYN and ZnMgO films: 12% off on 13 values (mark 10%); the changes are 39% off; 7 of 8 go the right way. This missed our marks.", "The dopant's share past which rock salt is lower than wurtzite, against where it first appears in films: 33% off on 4 values (mark 25%). This missed our marks. It's 49% against 35 to 40% in AlScN, 37% against 58% in ZnMgO, and 19% against 30% in AlCrN.", "Other dopants weren't checked, nor the effects of vacancies or strain.", "VASP's r²SCAN+rVV10 differs by 1% on 7 energies (of 339 meV per formula unit on average).", "In undoped crystals, on 33 energies (of 350 meV per formula unit on average), the differences from the RPA are 3% for r²SCAN+rVV10, 5% for r²SCAN, 9% for PBEsol, 6% for LDA and 4% for HSE06.", "A doped cell's stress-free phases are searched twice, the second time harder. So a lower form may remain.", "Another quasi-random arrangement of the dopants changed 36 energies between phases by 5% on average, and 27 meV per formula unit at most."], "energy_over_the_wurtzite_phase_meV_per_formula_unit": {"layered hexagonal (held flat)": {"r²SCAN+rVV10": 274.6, "r²SCAN": 283.3, "PBEsol": 232.9, "LDA": 235.1, "HSE06": 270.4, "methods_agree_on_the_sign": "yes"}, "rock salt": {"r²SCAN+rVV10": 441.1, "r²SCAN": 481.7, "PBEsol": 337.8, "LDA": 333.6, "HSE06": 435.7, "methods_agree_on_the_sign": "yes"}, "zinc blende": {"r²SCAN+rVV10": 41.4, "r²SCAN": 41.9, "PBEsol": 38.7, "LDA": 38.6, "HSE06": 46.3, "methods_agree_on_the_sign": "yes"}}, "lowest_of_these": {"r²SCAN+rVV10": "wurtzite", "r²SCAN": "wurtzite", "PBEsol": "wurtzite", "LDA": "wurtzite", "HSE06": "wurtzite"}, "changes": {"from": "AlN, stress-free", "the layered hexagonal (held flat) phase's energy over the wurtzite phase's, in meV per formula unit": {"r²SCAN+rVV10": 57.2, "r²SCAN": 55.9, "PBEsol": 48.2, "LDA": 53.9, "HSE06": 54.5, "methods_agree_on_the_sign": "yes"}, "the rock salt phase's energy over the wurtzite phase's, in meV per formula unit": {"r²SCAN+rVV10": 140.2, "r²SCAN": 139.5, "PBEsol": 129.1, "LDA": 139.6, "HSE06": 145.3, "methods_agree_on_the_sign": "yes"}, "the zinc blende phase's energy over the wurtzite phase's, in meV per formula unit": {"r²SCAN+rVV10": -6.5, "r²SCAN": -6.4, "PBEsol": -5.8, "LDA": -6.5, "HSE06": -6.0, "methods_agree_on_the_sign": "yes"}, "the wurtzite phase's gap, in eV": {"r²SCAN+rVV10": -1.36, "r²SCAN": -1.36, "PBEsol": -1.21, "LDA": -1.34, "HSE06": -1.26, "methods_agree_on_the_sign": "yes"}, "the wurtzite phase's last filled and first empty levels, in eV": {"HSE06": [0.51, -0.75]}}, "phases": {"wurtzite": {"search": "PET-MAD relaxed 51 starts, of which 51 kept this phase, and r²SCAN+rVV10 refined 2.", "r²SCAN+rVV10": {"a_A": 3.158, "c_A": 5.059, "c_over_a": 1.602, "mean_u": 0.3819, "least_and_most_buckling_of_a_column_A": [0.36, 0.67], "volume_per_cation_site_A3": 21.85, "by_element": {"Al": {"coordination": 4.0, "bond_A": 1.899, "bader_charge_e": 2.5}, "In": {"coordination": 4.0, "bond_A": 2.115, "bader_charge_e": 1.53}, "La": {"coordination": 4.1, "bond_A": 2.299, "bader_charge_e": 1.81}, "N": {"coordination": 3.8, "bond_A": 1.906, "bader_charge_e": -2.43}}}, "r²SCAN": {"a_A": 3.163, "c_A": 5.066}, "PBEsol": {"a_A": 3.166, "c_A": 5.065}, "LDA": {"a_A": 3.141, "c_A": 5.026}, "gap_eV": {"r²SCAN+rVV10": 3.53, "r²SCAN": 3.54, "PBEsol": 2.9, "LDA": 3.08, "HSE06": 4.37}}, "layered hexagonal (held flat)": {"r²SCAN+rVV10": {"a_A": 3.346, "c_A": 4.284, "c_over_a": 1.28, "mean_u": 0.5, "least_and_most_buckling_of_a_column_A": [0.0, 0.0], "volume_per_cation_site_A3": 20.77, "by_element": {"Al": {"coordination": 4.4, "bond_A": 1.948, "bader_charge_e": 2.52}, "In": {"coordination": 4.8, "bond_A": 2.158, "bader_charge_e": 1.64}, "La": {"coordination": 4.9, "bond_A": 2.3, "bader_charge_e": 1.77}, "N": {"coordination": 4.2, "bond_A": 1.955, "bader_charge_e": -2.45}}}, "r²SCAN": {"a_A": 3.349, "c_A": 4.294}, "PBEsol": {"a_A": 3.358, "c_A": 4.28}, "LDA": {"a_A": 3.333, "c_A": 4.239}, "gap_eV": {"r²SCAN+rVV10": 2.97, "r²SCAN": 2.99, "PBEsol": 2.43, "LDA": 2.6, "HSE06": 3.73}, "last_filled_and_first_empty_levels'_shifts_from_the_wurtzite_phase_eV": {"HSE06": [0.77, 0.13]}}, "rock salt": {"search": "PET-MAD relaxed 51 starts, of which 51 kept this phase, and r²SCAN+rVV10 refined 2.", "r²SCAN+rVV10": {"a_A": 4.148, "volume_per_cation_site_A3": 17.85, "by_element": {"Al": {"coordination": 5.7, "bond_A": 2.035, "bader_charge_e": 2.53}, "La": {"coordination": 6.0, "bond_A": 2.332, "bader_charge_e": 1.77}, "In": {"coordination": 6.0, "bond_A": 2.205, "bader_charge_e": 1.72}, "N": {"coordination": 5.5, "bond_A": 2.045, "bader_charge_e": -2.46}}}, "r²SCAN": {"a_A": 4.154}, "PBEsol": {"a_A": 4.155}, "LDA": {"a_A": 4.121}, "gap_eV": {"r²SCAN+rVV10": 4.23, "r²SCAN": 4.23, "PBEsol": 3.52, "LDA": 3.61, "HSE06": 4.86}, "last_filled_and_first_empty_levels'_shifts_from_the_wurtzite_phase_eV": {"HSE06": [0.43, 0.92]}}, "zinc blende": {"search": "PET-MAD relaxed 51 starts, of which 51 kept this phase, and r²SCAN+rVV10 refined 2.", "r²SCAN+rVV10": {"a_A": 4.439, "volume_per_cation_site_A3": 21.86, "by_element": {"Al": {"coordination": 4.0, "bond_A": 1.9, "bader_charge_e": 2.49}, "La": {"coordination": 4.0, "bond_A": 2.303, "bader_charge_e": 1.79}, "In": {"coordination": 4.0, "bond_A": 2.117, "bader_charge_e": 1.51}, "N": {"coordination": 3.8, "bond_A": 1.906, "bader_charge_e": -2.42}}}, "r²SCAN": {"a_A": 4.445}, "PBEsol": {"a_A": 4.448}, "LDA": {"a_A": 4.413}, "gap_eV": {"r²SCAN+rVV10": 3.29, "r²SCAN": 3.32, "PBEsol": 2.67, "LDA": 2.71, "HSE06": 4.0}, "last_filled_and_first_empty_levels'_shifts_from_the_wurtzite_phase_eV": {"HSE06": [-0.03, -0.4]}}}, "r²SCAN+rVV10_structure_of_the_wurtzite_phase": {"cell_A": [[9.475, 0.0, 0.0], [0.0, 10.941, 0.0], [0.0, 0.0, 10.117]], "fractional_positions": {"Al": "0.9992 0.0022 0.9994; 0.1650 0.2491 0.9997; 0.0025 0.1663 0.2500; 0.1575 0.4146 0.2430; 0.9938 0.9991 0.5000; 0.1575 0.2486 0.4984; 0.0000 0.1664 0.7487; 0.1595 0.4165 0.7608; 0.9970 0.5011 0.0005; 0.1632 0.7513 0.0017; 0.0042 0.6690 0.2485; 0.1618 0.9179 0.2451; 0.9927 0.4975 0.4989; 0.1615 0.7570 0.4982; 0.0027 0.6653 0.7501; 0.1628 0.9166 0.7543; 0.3318 0.0012 0.0003; 0.5003 0.2449 0.0044; 0.3295 0.1704 0.2467; 0.5089 0.4035 0.2418; 0.5102 0.2434 0.4929; 0.3309 0.1644 0.7523; 0.3301 0.5023 0.0063; 0.4952 0.7554 0.9927; 0.3272 0.6804 0.2443; 0.4971 0.9238 0.2441; 0.5017 0.7586 0.5124; 0.3268 0.6731 0.7608; 0.5009 0.9197 0.7553; 0.6687 0.0009 0.9990; 0.8347 0.2488 0.9995; 0.6708 0.1624 0.2487; 0.8372 0.4078 0.2497; 0.6746 0.9970 0.4988; 0.8339 0.2481 0.4981; 0.6693 0.1616 0.7484; 0.8392 0.4134 0.7512; 0.6706 0.4941 0.9974; 0.8398 0.7538 0.9929; 0.8409 0.9214 0.2471; 0.6778 0.4945 0.5093; 0.8368 0.7502 0.5122; 0.6694 0.6686 0.7478; 0.8355 0.9185 0.7513", "In": "0.3327 0.0012 0.4965; 0.4988 0.4105 0.7576", "La": "0.3337 0.4998 0.4909; 0.6643 0.6678 0.2524", "N": "0.0019 0.0057 0.1870; 0.1648 0.2502 0.1862; 0.9969 0.1618 0.4403; 0.1333 0.4025 0.4257; 0.0002 0.0010 0.6898; 0.1667 0.2518 0.6907; 0.0002 0.1668 0.9374; 0.1631 0.4160 0.9496; 0.9949 0.5031 0.1881; 0.1623 0.7525 0.1878; 0.9985 0.6645 0.4412; 0.1462 0.9147 0.4319; 0.0003 0.4992 0.6895; 0.1646 0.7531 0.6892; 0.0023 0.6650 0.9371; 0.1644 0.9170 0.9431; 0.3283 0.0051 0.1925; 0.5009 0.2388 0.1902; 0.3316 0.1875 0.4334; 0.5366 0.4015 0.4287; 0.3304 0.9979 0.7075; 0.5001 0.2299 0.6813; 0.3324 0.1681 0.9412; 0.4967 0.4138 0.9652; 0.3346 0.5024 0.2033; 0.4733 0.7693 0.1730; 0.3355 0.7031 0.4300; 0.5203 0.9127 0.4321; 0.3147 0.5095 0.7189; 0.4955 0.7526 0.7014; 0.3291 0.6691 0.9465; 0.5011 0.9224 0.9408; 0.6700 0.9982 0.1875; 0.8375 0.2442 0.1895; 0.6737 0.1593 0.4377; 0.8341 0.4141 0.4397; 0.6687 0.9964 0.6891; 0.8334 0.2482 0.6885; 0.6674 0.1672 0.9385; 0.8368 0.4134 0.9377; 0.6738 0.4710 0.1780; 0.8614 0.7655 0.1767; 0.6660 0.6651 0.4838; 0.8345 0.9112 0.4391; 0.6823 0.5023 0.6954; 0.8390 0.7529 0.6992; 0.6669 0.6665 0.9457; 0.8341 0.9204 0.9377"}}, "run_times": ["one phase's search with PET-MAD, and its r²SCAN+rVV10 relaxations in our DFT code, 6 runs (96 atoms): 126 to 215 s each on 8 vCPUs (AMD EPYC 9755, Intel Xeon, Intel Xeon 6975P-C).", "one route's r²SCAN+rVV10 relaxations and elastic bands in our DFT code, with starts and steps from PET-MAD (96 atoms): 632 s on 8 vCPUs (AMD EPYC 9755).", "r²SCAN+rVV10 single points in our DFT code, with a search for lower electronic states and Bader charges (96 atoms): 466 s on 8 vCPUs (AMD EPYC 9755).", "the phases, bands and saddle relaxed again in r²SCAN, in our DFT code, with steps from PET-MAD (96 atoms): 406 s on 8 vCPUs (AMD EPYC 9755).", "r²SCAN single points in our DFT code, with a search for lower electronic states (96 atoms): 97 s on 8 vCPUs (AMD EPYC 9755).", "the phases, bands and saddle relaxed again in PBEsol, in our DFT code, with steps from PET-MAD (96 atoms): 331 s on 8 vCPUs (AMD EPYC 9755).", "PBEsol single points in our DFT code, with a search for lower electronic states (96 atoms): 79 s on 8 vCPUs (AMD EPYC 9755).", "the phases, bands and saddle relaxed again in LDA, in our DFT code, with steps from PET-MAD (96 atoms): 313 s on 8 vCPUs (AMD EPYC 9755).", "LDA single points in our DFT code, with a search for lower electronic states (96 atoms): 69 s on 8 vCPUs (AMD EPYC 9755).", "HSE06 single points in our DFT code, with a search for lower electronic states (96 atoms): 32 s on one H100."]}